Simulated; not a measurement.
{"formula": "MgNi2Sb", "space_group": "Fm-3m", "property": "Mössbauer parameters", "of": {"nucleus": "121Sb"}, "method": {"name": "r²SCAN", "program": "dft", "known_error": "In our tests its isomer shifts missed 16 measured ones by 0.5 mm/s on average, and its quadrupole couplings missed 83 measured ones of various elements, three of them Sb's, by 10% in the median."}, "notes": ["The parameters are for atoms at rest. Velocities are for the γ ray of 37.13 keV.", "The isomer shift is against InSb, from the density at the nucleus by a straight line that is fitted to the measured shifts of 16 sites. In our tests that line put InSb itself at +0.47 mm/s, and not at zero. How well it ranks similar crystals hasn't been tested.", "The values leave out spin–orbit coupling."], "caution": "The crystal's structure or ground state is in some doubt; see the notes after the results.", "values": {"sites": {"Sb": {"isomer_shift_mm_per_s": 3.26, "quadrupole_coupling_mm_per_s": 0}}}, "structure": {"cell": {"a": 6.111}, "sites": [["Mg", "4a", 0, 0, 0], ["Ni", "8c", 0.25, 0.25, 0.25], ["Sb", "4b", 0.5, 0.5, 0.5]], "relaxed_in": "r²SCAN", "starting_structure": "a measured one from the Crystallography Open Database"}, "ground_state": {"method": "r²SCAN", "program": "dft", "energy_above_hull_meV_per_atom": 127, "magnetic_order": "none"}, "notes_on_the_results": {"notes": ["By Löwdin's projections, Sb's valence shell holds 1.62 s and 4.12 p electrons. These counts move charge from anions to cations, so they compare only between sites with like neighbours, and to about 0.03 electron. In a few test crystals an s electron was worth about −19 mm/s of shift, and a p electron +1.", "The remaining notes are on the crystal's structure and ground state.", "Learned potentials relaxed some other structures of this formula and put them higher, and DFT didn't calculate them, so one may still be lower."]}, "run_times": {"this_property": ["r²SCAN single point with electric field gradients, 2 runs (4 atoms): 11 s (19×19×19 k-mesh) and 21 s (26×26×26 k-mesh) on 4 vCPUs (AMD EPYC).", "r²SCAN single point (4 atoms, 15×15×15 k-mesh): 7 s on 4 vCPUs (AMD EPYC).", "Together these used 2.6 vCPU-minutes."]}}